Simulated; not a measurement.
{"formula": "ScIrF6", "space_group": "R-3", "property": "band gap under pressure", "method": {"name": "r²SCAN, from cells of slightly less and more volume with the shape and atoms relaxed, at 0 K", "program": "dft", "known_error": "In our tests of r²SCAN on nine mostly stiff crystals without moments, the gap's dE/d ln V was on average 1.0 eV from the measured one and its dE/dP 7 meV per GPa, though a soft crystal's error per GPa can be many times that."}, "notes": ["The slopes leave out spin–orbit coupling, which can change them.", "The remaining notes are on the crystal's structure and ground state.", "In our tests on compounds of Rh, Ir, Pd, Pt or Au with oxygen or a halogen, the gap in r²SCAN was typically 30 to 50% narrower than HSE06's, which may itself be too wide.", "With spin–orbit coupling a gap in r²SCAN is usually too narrow, so it needn't be nearer the real one than the gap without."], "caution": "Some of these results are doubtful; see the notes after them.", "structure": {"cell": {"a": 5.144, "c": 14.101}, "sites": [["Sc", "3a", 0, 0, 0], ["Ir", "3b", 0, 0, 0.5], ["F", "18f", 0.0029, 0.3694, 0.2502]], "relaxed_in": "r²SCAN", "starting_structure": "a calculated one from the Alexandria database"}, "values": {"gap_slope_with_pressure_meV_per_GPa": 19.4, "gap_slope_with_log_volume_eV": -0.4, "least_direct_gap_slope_with_log_volume_eV": -1.15, "hydrostatic_bulk_modulus_GPa": 20.9}, "ground_state": {"method": "r²SCAN", "program": "dft", "energy_above_hull_meV_per_atom": 20, "band_gap_eV": 2.58, "band_gap_with_spin_orbit_eV": 2.21, "magnetic_order": "none"}, "notes_on_the_results": {"notes": ["With 2% less and more volume (steps of 0.02 in ln V), and the shape and atoms relaxed, the pressure changes by +0.46 and −0.37 GPa, which is a bulk modulus of 20.9 GPa. Each 1% of volume changes a by 0.56% and c by −0.12%.", "The r²SCAN gap changes by +8 meV when squeezed and by −8 meV when stretched, so dE/d ln V is −0.40 eV and dE/dP is 19.4 meV per GPa.", "The least direct gap changes by +23 meV when squeezed and by −23 meV when stretched, so its dE/d ln V is −1.15 eV and its dE/dP is 55.1 meV per GPa.", "A slope of under 1 eV in the volume is within the method's error, so even its sign is unsure."]}, "run_times": {"this_property": ["r²SCAN relaxation in a fixed cell, 5 runs (8 atoms, 7×7×7 k-mesh): from 5 s (1 step) to 9 s (5 steps) on 16 vCPUs (AMD EPYC), summing to 36 s.", "r²SCAN single point with band energies, 3 runs (8 atoms, 98 k-points): from 6 s (bands at 38 k-points) to 7 s (bands at 53 k-points) on 4 vCPUs (AMD EPYC), summing to 19 s.", "Together these used 11 vCPU-minutes."]}}